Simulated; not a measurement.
{"formula": "NiAu6Zn12", "space_group": "R-3m", "property": "Bader charges", "method": {"name": "r²SCAN, with Bader's analysis of the density", "program": "our DFT code", "known_error": "In our tests on over 100 crystals, our DFT code's and VASP's mean charges of an element differed by 0.01 e in the median, and by about 0.3 e at most, in perchlorates, where our DFT code's match a calculation with all the electrons."}, "notes": ["A Bader charge is not an oxidation state: in a salt it's usually smaller, and in an alloy it also counts how the atoms share the space.", "Our own script averages the atoms' charges, and gives any maximum of the density on a bond between two like atoms of a non-metal or metalloid to those atoms.", "Electrons between the atoms, as in an electride, count as an atom's unless the density has a maximum there.", "The values leave out spin–orbit coupling."], "values": {"mean_charges_e": {"Ni": -0.07, "Au": -0.64, "Zn": 0.33}, "mean_basin_volumes_Å3": {"Ni": 11.3, "Au": 21.2, "Zn": 13.4}}, "structure": {"cell": {"a": 9.991, "c": 10.383}, "sites": [["Ni", "3a", 0, 0, 0], ["Au", "18h", 0.1576, 0.8424, 0.0575], ["Zn", "18h", 0.0903, 0.9097, 0.8161], ["Zn", "18h", 0.0987, 0.9013, 0.3913]], "relaxed_in": "r²SCAN", "starting_structure": "a calculated one from the Alexandria database"}, "ground_state": {"method": "r²SCAN", "program": "our DFT code", "energy_above_hull_meV_per_atom": 73, "magnetic_order": "none"}, "run_times": {"this_property": ["Our DFT code, r²SCAN single point with Bader charges (19 atoms, 320 k-points): 14 s on 16 vCPUs (AMD EPYC)."]}}